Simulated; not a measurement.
{"subject": "A step of wet etching: the Si–Ge bond of SiH₂F–GeH₃, attacked in water by water, with 3 further water molecules", "context": "The cluster is a free molecule that stands for one site of SiGe, with no lattice to hold it. The etchant is met in rinses and every aqueous bath. Clusters and etchants are crossed systematically, so this needn't be a workable etch, and one step's rate isn't a film's etch rate.", "cluster_smiles": "F[SiH2:1][GeH3:2]", "etchant_smiles": "[OH2:3]", "numbered_atoms": "1 is the centre, 2 leaves it, and 3 or an atom like it attacks. Protons on N, O, S and halogens are free to move, so the names are of the starting forms.", "total_charge": 0, "method": {"search": "A learned potential (OrbMol-v2), with a correction for the solvent that we fitted to DFT, searched at random for the complexes, intermediates and saddles, with protons passing directly or by way of the other molecules. It kept only paths on which the named etchant breaks the named bond, though a water may bind the centre too, and which leave the cluster's other bonds whole. So an attack by another of the molecules, on another bond or on a capping group may be faster. Most of that search ran on a quicker network that we taught to copy the potential, which then refined the lowest. All structures are closed shells, so no path by way of radicals, or of the solid's own electrons and holes, was searched.", "structures_and_vibrations": "B3LYP-D4 in PySCF, in a C-PCM continuum of water with SMD's radii (but at least 2 Å for metals), then converged the lowest candidates, followed each saddle downhill to both its ends by relaxations in short steps, and gave the vibrations, by differences of its forces. Its basis is def2-SVP on H to F, and def2-TZVP on heavier atoms without the main groups' f functions, with diffuse functions on N, chalcogens and halogens. Every structure, vibration and energy here is from DFT or beyond. ", "energies": "Final energies are single points by PySCF, in the def2-TZVPD basis with density fitting, in SMD's continuum of water at 25 °C, with SMD18's radii for Br and I and at least 2 Å for each metal. Elements past Kr have def2's scalar-relativistic core potentials, and there is no other relativity, no spin–orbit coupling and no counterpoise correction. The second continuum is C-PCM, with 1.2 times the van der Waals radii (1.32 Å for H, and at least 2.4 Å for metals) and no surface tensions. The values in a vacuum are on the same structures. There most ions with two or more negative charges don't bind their last electrons, which only the basis holds in. CCSD(T) is a composite estimate of its basis limit in a vacuum, with ωB97M-V's solvation energy added: Hartree–Fock in quadruple zeta, MP2's correlation extrapolated from triple and quadruple zeta (both by PySCF), and Psi4's DLPNO-CCSD(T) less its local MP2 in triple zeta, with its normal cut-offs, but for a tight one on pairs and looser ones on triples. The bases are jun-cc-pV(n+d)Z for H, B to F and Al to Cl, cc-pwCVnZ for the d block, and aug-cc-pwCVnZ less its highest diffuse shell for the heavier p block, with core potentials from Cu on. The d block's outer cores and the heavier p block's d shells are correlated, and other cores are frozen. On 14 small reactions of ours, the local approximation was 0.014 eV (0.6% of their mean size) from canonical CCSD(T) on average, and at most 0.04 eV (3%), and bound every complex a little too weakly.", "charges_and_bond_orders": "Charges, Wiberg's bond orders (both in intrinsic atomic orbitals) and frontier levels are ωB97M-V's in SMD. Atoms are numbered by their lines in that point's own structure, and angles are in degrees.", "free_energies": "A free energy adds to each method's energy the zero-point and thermal terms of a rigid rotor and harmonic oscillator, with Grimme's free-rotor entropy for soft modes, at 1 mol/L. Each state is the lowest arrangement that was found for it, with no symmetry number or entropy of conformers, so values are for one bond. Changes of conformer and of hydrogen bonds, the moves of protons away from an intermediate's centre or within the reactants' and products' complexes, and a metal's uptake of water are all taken to be fast.", "barriers_and_rates": "The barrier is the largest rise in free energy along the path, from the separate reactants, their complex, or any intermediate that is reached before that rise's top. B3LYP-D4, with estimated thermal terms, judges which minima off the path are so reached. But where such a minimum seemed deep enough to raise the barrier, and its way in lay within about 30 kJ/mol of that top, ωB97M-V at 25 °C settles it for all methods. Every method's barrier is along the path that is lowest by ωB97M-V, which needn't be its own lowest. Rates are Eyring's, with no tunnelling or recrossing. The continuum is that of pure water at 25 °C at every temperature, which is a rough stand-in for a hot or concentrated bath, and its own entropy is counted in the energy. Bringing molecules together costs a gas's entropy here, so a barrier from the separate reactants probably grows too fast with temperature, by roughly 15 kJ/mol in 100 K, and these rates give no reliable activation energy."}, "known_errors": "These calculations missed their check against measurements, in every method. On 31 measured rates of molecules in water, ωB97M-V's barriers are 13 kJ/mol (17%) off on average, which is over a hundredfold in rate. It orders 49 of 53 clearly different pairs of molecules' rates rightly, but its differences are about as far off as the measured ones are large. Against 19 etch rates of Si, Ge and their compounds, each taken as one site's barrier, it's 27 kJ/mol (30%) off, and orders only 16 of 21 clear pairs rightly, so it doesn't predict selectivities. Its 22 activation energies are 30 kJ/mol (51%) too low on average. No molecule tested an oxidation, fluoride's attack on Si, or any bond of Si or Ge but Si–O, and nothing tested HfO₂, ZrO₂, a low-k film or any III–V compound but AlN. For bonds of Ge, ωB97M-V rightly makes SiGe slower than Si in TMAH, but with a barrier 40 kJ/mol (46%) too high. That of Ge in H₂O₂ is 57 (83%) too high, which wrongly makes it slower than Si there, though it really etches far faster. In our own tests, three new searches in place of the one, with an earlier and less thorough way of following them up, moved 102 barriers by 4 kJ/mol (6%) on average, 13 of them by over 10, and by at most 26. Converging and vibrating the structures again in a triple-zeta basis on every atom moved 21 smaller cases' barriers by 1.2 kJ/mol (1.4%) on average, and by at most 4. The forces leave out the grid's response. Adding it, on a finer grid, moved 34 structures' free energies by 0.3 kJ/mol on average (0.4% of a typical barrier), and by at most 3.", "separate_reactants": {"about": "The zero of every level is the cluster alone at 1 mol/L, and the etchant together with its waters at 13.8 mol/L, which is pure water's 55.3 shared among such clusters, each in the continuum.", "cluster": {"centre": "Si2", "centre's_charge": 0.96, "centre's_neighbours": [{"atoms": "Si2–Ge3", "group": "GeH₃, which leaves", "length_ang": 2.388, "bond_order": 0.97, "charge": 0.2}, {"atoms": "Si2–F1", "group": "F", "length_ang": 1.641, "bond_order": 0.6, "charge": -0.6, "hydrogen_bonds_accepted": 0, "angle_from_the_leaving_atom": 109}, {"atoms": "Si2–H4", "group": "H", "length_ang": 1.482, "bond_order": 0.92, "charge": -0.16, "angle_from_the_leaving_atom": 113}, {"atoms": "Si2–H5", "group": "H", "length_ang": 1.482, "bond_order": 0.92, "charge": -0.16, "angle_from_the_leaving_atom": 113}], "highest_filled_eV": -10.091, "lowest_empty_eV": 0.988}, "etchant_with_its_waters": {"molecules": "4 H₂O", "highest_filled_eV": -11.552}}, "mechanism": "associative: the centre takes a new group, and the bond breaks afterwards", "lowest_path_found": [{"point": "the reactants' complex", "molecules": "GeSiH₅F + 4 H₂O", "free_energy_at_25_C_kJ_per_mol": {"ωB97M-V": 19.7, "PBE0-D3(BJ)": 21.2, "r²SCAN-D4": 20.4, "LC-ωPBE-D3(BJ)": 20.8, "CCSD(T)": 25.5, "ωB97M-V in C-PCM": 21.7}, "energy_without_thermal_terms_by_ωB97M-V_kJ_per_mol": -26.8, "centre": "Si2", "centre's_charge": 0.94, "centre's_neighbours": [{"atoms": "Si2–Ge3", "group": "GeH₃, which leaves", "length_ang": 2.389, "bond_order": 0.97, "charge": 0.19}, {"atoms": "Si2–F1", "group": "F", "length_ang": 1.666, "bond_order": 0.55, "charge": -0.63, "hydrogen_bonds_accepted": 0, "angle_from_the_leaving_atom": 103}, {"atoms": "Si2–H8", "group": "H", "length_ang": 1.478, "bond_order": 0.92, "charge": -0.17, "angle_from_the_leaving_atom": 116}, {"atoms": "Si2–H9", "group": "H", "length_ang": 1.477, "bond_order": 0.92, "charge": -0.17, "angle_from_the_leaving_atom": 116}]}, {"point": "saddle 1", "what": "Between the two ends of its descents, Si2–O6 forms, H15 moves from O5 to O7 and H20 moves from O6 to O5.", "unstable_mode_per_cm": "322i", "that_mode_mostly_changes": ["O5–H15", "O7–H15"], "free_energy_at_25_C_kJ_per_mol": {"ωB97M-V": 67.7, "PBE0-D3(BJ)": 59.8, "r²SCAN-D4": 54.0, "LC-ωPBE-D3(BJ)": 62.4, "CCSD(T)": 83.8, "ωB97M-V in C-PCM": 77.6}, "energy_without_thermal_terms_by_ωB97M-V_kJ_per_mol": 18.8, "note": "By ωB97M-V, with the thermal terms, it lies under a neighbouring minimum, and so is no barrier from that side.", "centre": "Si2", "centre's_charge": 0.97, "centre's_neighbours": [{"atoms": "Si2–Ge3", "group": "GeH₃, which leaves", "length_ang": 2.408, "bond_order": 0.93, "charge": 0.14}, {"atoms": "Si2–F1", "group": "F", "length_ang": 1.774, "bond_order": 0.42, "charge": -0.69, "hydrogen_bonds_accepted": 0, "angle_from_the_leaving_atom": 91}, {"atoms": "Si2–O6", "group": "OH", "length_ang": 1.882, "bond_order": 0.45, "charge": -0.85, "hydrogen_bonds_accepted": 2, "angle_from_the_leaving_atom": 89}, {"atoms": "Si2–H8", "group": "H", "length_ang": 1.49, "bond_order": 0.89, "charge": -0.21, "angle_from_the_leaving_atom": 121}, {"atoms": "Si2–H9", "group": "H", "length_ang": 1.49, "bond_order": 0.9, "charge": -0.2, "angle_from_the_leaving_atom": 121}], "other_changing_bonds": [{"atoms": "O5–H15", "length_ang": 1.288, "bond_order": 0.35}, {"atoms": "O5–H20", "length_ang": 1.025, "bond_order": 0.66}, {"atoms": "O6–H20", "length_ang": 1.564, "bond_order": 0.18}, {"atoms": "O7–H15", "length_ang": 1.145, "bond_order": 0.48}]}, {"point": "intermediate 1", "what": "an adduct", "molecules": "GeSiH₆OF⁻ + H₃O⁺ + 2 H₂O", "free_energy_at_25_C_kJ_per_mol": {"ωB97M-V": 68.2, "PBE0-D3(BJ)": 61.1, "r²SCAN-D4": 55.6, "LC-ωPBE-D3(BJ)": 63.6, "CCSD(T)": 83.9, "ωB97M-V in C-PCM": 78.3}, "energy_without_thermal_terms_by_ωB97M-V_kJ_per_mol": 18.1, "centre": "Si2", "centre's_charge": 0.97, "centre's_neighbours": [{"atoms": "Si2–Ge3", "group": "GeH₃, which leaves", "length_ang": 2.408, "bond_order": 0.93, "charge": 0.14}, {"atoms": "Si2–F1", "group": "F", "length_ang": 1.778, "bond_order": 0.41, "charge": -0.7, "hydrogen_bonds_accepted": 0, "angle_from_the_leaving_atom": 90}, {"atoms": "Si2–O6", "group": "OH", "length_ang": 1.875, "bond_order": 0.45, "charge": -0.86, "hydrogen_bonds_accepted": 2, "angle_from_the_leaving_atom": 89}, {"atoms": "Si2–H8", "group": "H", "length_ang": 1.49, "bond_order": 0.89, "charge": -0.21, "angle_from_the_leaving_atom": 120}, {"atoms": "Si2–H9", "group": "H", "length_ang": 1.491, "bond_order": 0.89, "charge": -0.2, "angle_from_the_leaving_atom": 121}]}, {"point": "saddle 2", "what": "Between the two ends of its descents, Si2–Ge3 breaks.", "unstable_mode_per_cm": "57i", "that_mode_mostly_changes": ["Si2–Ge3"], "free_energy_at_25_C_kJ_per_mol": {"ωB97M-V": 70.1, "PBE0-D3(BJ)": 70.5, "r²SCAN-D4": 65.4, "LC-ωPBE-D3(BJ)": 88.2, "CCSD(T)": 79.2, "ωB97M-V in C-PCM": 79.3}, "energy_without_thermal_terms_by_ωB97M-V_kJ_per_mol": 33.3, "centre": "Si2", "centre's_charge": 1.4, "centre's_neighbours": [{"atoms": "Si2–Ge3", "group": "GeH₃, which leaves", "length_ang": 3.394, "bond_order": 0.15, "charge": -0.36}, {"atoms": "Si2–F1", "group": "F", "length_ang": 1.631, "bond_order": 0.6, "charge": -0.6, "hydrogen_bonds_accepted": 0, "angle_from_the_leaving_atom": 172}, {"atoms": "Si2–O6", "group": "OH", "length_ang": 1.667, "bond_order": 0.69, "charge": -0.88, "hydrogen_bonds_accepted": 1, "angle_from_the_leaving_atom": 75}, {"atoms": "Si2–H8", "group": "H", "length_ang": 1.471, "bond_order": 0.87, "charge": -0.2, "angle_from_the_leaving_atom": 72}, {"atoms": "Si2–H9", "group": "H", "length_ang": 1.47, "bond_order": 0.89, "charge": -0.18, "angle_from_the_leaving_atom": 82}], "other_imaginary_modes_counted_as_real_per_cm": ["32i"]}, {"point": "intermediate 2", "what": "an intermediate with the bond broken and a new group on the centre", "molecules": "SiH₃OF + GeH₃⁻ + H₃O⁺ + 2 H₂O", "free_energy_at_25_C_kJ_per_mol": {"ωB97M-V": 57.0, "PBE0-D3(BJ)": 54.9, "r²SCAN-D4": 45.9, "LC-ωPBE-D3(BJ)": 74.6, "CCSD(T)": 64.7, "ωB97M-V in C-PCM": 65.7}, "energy_without_thermal_terms_by_ωB97M-V_kJ_per_mol": 21.0, "centre": "Si2", "centre's_charge": 1.44, "centre's_neighbours": [{"atoms": "Si2–Ge3", "group": "GeH₃, which leaves", "length_ang": 4.244, "bond_order": 0, "charge": -0.32}, {"atoms": "Si2–F1", "group": "F", "length_ang": 1.635, "bond_order": 0.59, "charge": -0.59, "hydrogen_bonds_accepted": 1, "angle_from_the_leaving_atom": 100}, {"atoms": "Si2–O5", "group": "OH", "length_ang": 1.635, "bond_order": 0.79, "charge": -0.89, "hydrogen_bonds_accepted": 1, "angle_from_the_leaving_atom": 42}, {"atoms": "Si2–H8", "group": "H", "length_ang": 1.471, "bond_order": 0.9, "charge": -0.18, "angle_from_the_leaving_atom": 147}, {"atoms": "Si2–H9", "group": "H", "length_ang": 1.473, "bond_order": 0.89, "charge": -0.18, "angle_from_the_leaving_atom": 76}]}, {"point": "saddle 3", "what": "Between the two ends of its descents, H19 moves from O5 to O7 and H20 moves from O7 to Ge3.", "unstable_mode_per_cm": "1058i", "that_mode_mostly_changes": ["O7–H20", "Ge3–H20"], "free_energy_at_25_C_kJ_per_mol": {"ωB97M-V": 58.4, "PBE0-D3(BJ)": 52.1, "r²SCAN-D4": 38.7, "LC-ωPBE-D3(BJ)": 70.4, "CCSD(T)": 66.7, "ωB97M-V in C-PCM": 65.3}, "energy_without_thermal_terms_by_ωB97M-V_kJ_per_mol": 31.6, "centre": "Si2", "centre's_charge": 1.42, "centre's_neighbours": [{"atoms": "Si2–Ge3", "group": "GeH₃, which leaves", "length_ang": 4.139, "bond_order": 0, "charge": -0.14}, {"atoms": "Si2–F1", "group": "F", "length_ang": 1.644, "bond_order": 0.58, "charge": -0.59, "hydrogen_bonds_accepted": 1, "angle_from_the_leaving_atom": 106}, {"atoms": "Si2–O7", "group": "OH", "length_ang": 1.619, "bond_order": 0.85, "charge": -0.94, "hydrogen_bonds_accepted": 1, "angle_from_the_leaving_atom": 41}, {"atoms": "Si2–H8", "group": "H", "length_ang": 1.476, "bond_order": 0.88, "charge": -0.2, "angle_from_the_leaving_atom": 145}, {"atoms": "Si2–H9", "group": "H", "length_ang": 1.477, "bond_order": 0.88, "charge": -0.2, "angle_from_the_leaving_atom": 74}], "other_changing_bonds": [{"atoms": "Ge3–H20", "length_ang": 1.889, "bond_order": 0.5}, {"atoms": "O5–H19", "length_ang": 1.032, "bond_order": 0.64}, {"atoms": "O7–H19", "length_ang": 1.523, "bond_order": 0.19}, {"atoms": "O7–H20", "length_ang": 1.206, "bond_order": 0.42}]}, {"point": "the products' complex", "molecules": "SiH₃OF + GeH₄ + 3 H₂O", "free_energy_at_25_C_kJ_per_mol": {"ωB97M-V": -78.8, "PBE0-D3(BJ)": -65.8, "r²SCAN-D4": -76.9, "LC-ωPBE-D3(BJ)": -72.8, "CCSD(T)": -73.8, "ωB97M-V in C-PCM": -76.9}, "energy_without_thermal_terms_by_ωB97M-V_kJ_per_mol": -110.1, "centre": "Si2", "centre's_charge": 1.45, "centre's_neighbours": [{"atoms": "Si2–Ge3", "group": "GeH₄, which leaves", "length_ang": 4.147, "bond_order": 0, "charge": 0.39}, {"atoms": "Si2–F1", "group": "F", "length_ang": 1.629, "bond_order": 0.61, "charge": -0.6, "hydrogen_bonds_accepted": 0}, {"atoms": "Si2–O7", "group": "OH", "length_ang": 1.625, "bond_order": 0.81, "charge": -0.91, "hydrogen_bonds_accepted": 1}, {"atoms": "Si2–H8", "group": "H", "length_ang": 1.475, "bond_order": 0.88, "charge": -0.2}, {"atoms": "Si2–H9", "group": "H", "length_ang": 1.472, "bond_order": 0.89, "charge": -0.19}], "imaginary_modes_counted_as_real_per_cm": ["6i"]}], "barrier": {"at_25_C_kJ_per_mol": {"ωB97M-V": 70.1, "PBE0-D3(BJ)": 70.5, "r²SCAN-D4": 65.4, "LC-ωPBE-D3(BJ)": 88.2, "CCSD(T)": 83.9, "ωB97M-V in C-PCM": 79.3}, "range_over_the_methods_kJ_per_mol": 22.8, "that_range_as_percent_of_ωB97M-V's_barrier": 33, "by_ωB97M-V_it_runs": "from the separate reactants to saddle 2", "its_parts_by_ωB97M-V_kJ_per_mol": {"energy_in_a_vacuum": 99.2, "the_continuum": -65.9, "zero_point_energy": -0.6, "thermal_enthalpy": 0.9, "minus_T_times_entropy": 36.5}, "the_same_rise_by_the_structures'_B3LYP-D4_kJ_per_mol": 80.5}, "rates": [{"celsius": 25, "barrier_by_ωB97M-V_kJ_per_mol": 70.1, "log10_of_the_rate_per_second_in_pure_water": {"ωB97M-V": 0.5, "PBE0-D3(BJ)": 0.5, "r²SCAN-D4": 1.3, "LC-ωPBE-D3(BJ)": -2.7, "CCSD(T)": -1.9, "ωB97M-V in C-PCM": -1.1}}, {"celsius": 80, "barrier_by_ωB97M-V_kJ_per_mol": 78.0, "log10_of_the_rate_per_second_in_pure_water": {"ωB97M-V": 1.3, "PBE0-D3(BJ)": 1.3, "r²SCAN-D4": 2.0, "LC-ωPBE-D3(BJ)": -1.3, "CCSD(T)": -1.0, "ωB97M-V in C-PCM": -0.1}}, {"celsius": 160, "barrier_by_ωB97M-V_kJ_per_mol": 92.3, "log10_of_the_rate_per_second_in_pure_water": {"ωB97M-V": 1.8, "PBE0-D3(BJ)": 2.1, "r²SCAN-D4": 2.7, "LC-ωPBE-D3(BJ)": -0.1, "CCSD(T)": -0.1, "ωB97M-V in C-PCM": 0.6}}], "other_minima": [{"point": "intermediate 3", "what": "an adduct", "molecules": "GeSiH₇OF + 3 H₂O", "free_energy_at_25_C_kJ_per_mol": {"ωB97M-V": 15.7, "PBE0-D3(BJ)": 17.5, "r²SCAN-D4": 17.7, "LC-ωPBE-D3(BJ)": 16.5, "CCSD(T)": 22.9, "ωB97M-V in C-PCM": 18.4}, "energy_without_thermal_terms_by_ωB97M-V_kJ_per_mol": -28.4, "centre": "Si2", "centre's_charge": 0.94, "centre's_neighbours": [{"atoms": "Si2–Ge3", "group": "GeH₃, which leaves", "length_ang": 2.393, "bond_order": 0.96, "charge": 0.18}, {"atoms": "Si2–F1", "group": "F", "length_ang": 1.698, "bond_order": 0.5, "charge": -0.65, "hydrogen_bonds_accepted": 0, "angle_from_the_leaving_atom": 99}, {"atoms": "Si2–O6", "group": "OH₂", "length_ang": 2.222, "bond_order": 0.25, "charge": -0.75, "hydrogen_bonds_accepted": 0, "angle_from_the_leaving_atom": 86}, {"atoms": "Si2–H8", "group": "H", "length_ang": 1.478, "bond_order": 0.91, "charge": -0.18, "angle_from_the_leaving_atom": 118}, {"atoms": "Si2–H9", "group": "H", "length_ang": 1.478, "bond_order": 0.91, "charge": -0.18, "angle_from_the_leaving_atom": 118}], "imaginary_modes_counted_as_real_per_cm": ["15i"]}], "net_reaction": {"about": "That bond's reaction with the neutral reagent, between separate molecules in the continuum with no explicit water, each at 1 mol/L but for water, which is pure. Against eight measured equilibria, ωB97M-V's net reactions are 28 kJ/mol (109%) too favourable for the four in which HF replaces a borate's OH, and 6 (47%) off on average for the rest.", "smiles": "F[SiH2][GeH3] + O >> O[SiH2]F + [GeH4]", "free_energy_at_25_C_kJ_per_mol": {"ωB97M-V": -104.3, "PBE0-D3(BJ)": -88.5, "r²SCAN-D4": -101.1, "LC-ωPBE-D3(BJ)": -95.5, "CCSD(T)": -101.0, "ωB97M-V in C-PCM": -109.7}, "energy_without_thermal_terms_by_ωB97M-V_kJ_per_mol": -89.4}, "other_saddles_or_held_points": {"about": "These are the structures' own B3LYP-D4 energies, with no thermal terms, above the reactants' complex. None is on the paths above.", "list": [{"between": ["the reactants' complex", "intermediate 3"], "is_a_saddle": false, "energy_kJ_per_mol": 13.5, "changing_bonds_ang": ["Si–O 3.37"]}, {"between": ["intermediate 3", "intermediate 2"], "is_a_saddle": true, "energy_kJ_per_mol": 71.5, "changing_bonds_ang": ["Si–Ge 3.14", "O–H 1.50", "O–H 1.04"]}, {"between": ["the products' complex", "intermediate 1"], "is_a_saddle": true, "energy_kJ_per_mol": 80.2, "changing_bonds_ang": ["Si–Ge 3.18", "Ge–H 2.62"]}, {"between": ["the products' complex", "intermediate 3"], "is_a_saddle": true, "energy_kJ_per_mol": 83.8, "changing_bonds_ang": ["Si–Ge 3.09", "Ge–H 2.66", "O–H 1.45", "O–H 1.05"]}]}, "starts_in_the_search": 8631, "series": ["Si–GeH₃, with H or F on the centre, in which what changes is the number of F groups on the centre", "SiH₂F–GeH₃ with each etchant"], "structures_ang": {"the separate cluster": ["F -0.662 1.178 1.840", "Si -0.801 -0.129 0.857", "Ge 0.796 0.071 -0.906", "H -0.567 -1.313 1.717", "H -2.202 -0.131 0.372", "H 0.481 1.301 -1.776", "H 2.213 0.217 -0.321", "H 0.741 -1.195 -1.783"], "the reactants' complex": ["F -2.160 -3.053 1.886", "Si -1.622 -1.555 1.392", "Ge -0.252 -2.058 -0.499", "O -0.918 0.807 0.715", "O -0.444 1.408 -1.944", "O 1.672 1.272 1.327", "O 2.238 1.581 -1.337", "H -0.920 -1.072 2.599", "H -2.894 -0.855 1.117", "H -0.945 -1.628 -1.808", "H 0.005 -3.579 -0.579", "H 1.110 -1.344 -0.419", "H -0.623 0.598 -2.446", "H -1.482 1.442 1.183", "H -0.717 1.189 -1.020", "H 1.300 1.551 -1.651", "H 0.009 0.990 1.027", "H 2.102 0.461 1.640", "H 2.560 2.463 -1.577", "H 1.981 1.385 0.393"], "saddle 1": ["F -2.477 -2.898 -0.069", "Si -1.896 -1.229 0.099", "Ge 0.388 -1.979 -0.037", "O 0.095 1.622 -1.747", "O 0.786 1.180 1.722", "O -1.259 0.532 0.285", "O 2.087 1.945 -0.179", "H -2.641 -0.838 -1.130", "H -2.583 -1.122 1.417", "H 1.110 -1.882 1.334", "H 0.528 -3.456 -0.483", "H 1.261 -1.148 -1.011", "H 0.231 0.954 -2.437", "H 1.373 1.826 -0.914", "H 1.548 1.570 0.760", "H -0.476 1.178 -1.052", "H 1.155 0.368 2.107", "H 2.814 1.332 -0.384", "H -1.977 1.151 0.489", "H -0.065 0.894 1.229"], "intermediate 1": ["F -0.189 -0.040 -3.802", "Si 0.292 -0.556 -2.171", "Ge -1.092 1.166 -1.213", "O 1.948 0.519 1.270", "O -0.007 0.383 2.819", "O 0.757 -1.100 -0.438", "O -1.094 -1.360 1.420", "H 1.720 -0.281 -2.494", "H -0.256 -1.914 -2.449", "H -0.462 1.888 0.005", "H -1.472 2.278 -2.223", "H -2.439 0.597 -0.691", "H 2.061 1.394 0.866", "H 1.558 -0.068 0.546", "H -0.518 1.212 2.823", "H 0.850 0.536 2.212", "H -0.431 -1.328 0.658", "H -1.938 -1.065 1.040", "H -0.567 -0.345 2.271", "H 1.280 -1.917 -0.450"], "saddle 2": ["F -2.531 0.548 -1.888", "Si -2.059 -0.354 -0.613", "Ge -0.680 -2.025 1.999", "O 0.905 1.798 -0.177", "O 2.351 -0.091 0.735", "O -1.488 0.835 0.407", "O 1.121 1.799 -2.734", "H -1.016 -1.241 -1.153", "H -3.274 -1.021 -0.124", "H 0.926 -2.071 1.867", "H -0.675 -2.396 3.553", "H -0.870 -3.528 1.492", "H -0.039 1.522 0.037", "H 0.991 1.801 -1.201", "H 2.951 0.195 1.443", "H 1.784 -0.781 1.144", "H -1.264 0.410 1.267", "H 1.511 1.047 0.199", "H 0.709 1.007 -3.116", "H 0.648 2.546 -3.136"], "intermediate 2": ["F 2.056 0.791 -1.765", "Si 0.592 0.799 -2.493", "Ge -1.212 -2.480 -0.492", "O 2.275 1.643 1.051", "O -0.556 0.541 -1.357", "O -0.287 1.485 1.086", "O -0.960 -0.443 2.619", "H 0.431 2.151 -3.051", "H 0.630 -0.285 -3.490", "H -1.287 -2.670 1.101", "H -2.556 -3.281 -0.786", "H -0.227 -3.708 -0.726", "H 2.626 2.538 1.186", "H 2.487 1.421 0.127", "H 0.734 1.585 1.139", "H -0.794 -0.448 -1.131", "H -0.572 0.716 1.716", "H -0.470 1.175 0.144", "H -1.812 -0.294 3.060", "H -1.097 -1.237 2.060"], "saddle 3": ["F -1.623 -2.362 -0.538", "Si -2.075 -1.491 0.781", "Ge -1.114 2.450 -0.039", "O 1.190 -2.541 -1.250", "O 1.551 -0.822 0.647", "O 2.476 1.398 -0.274", "O -0.922 -0.409 1.127", "H -2.233 -2.495 1.852", "H -3.345 -0.841 0.400", "H 0.248 3.006 -0.638", "H -2.044 2.753 -1.277", "H -1.483 3.682 0.873", "H 1.412 -2.216 -2.138", "H 0.217 -2.601 -1.238", "H 1.935 0.059 0.294", "H 1.502 -1.483 -0.130", "H 3.064 1.854 0.351", "H 1.714 2.000 -0.390", "H 0.567 -0.648 0.906", "H -1.036 0.707 0.683"], "the products' complex": ["F 2.915 0.642 2.768", "Si 1.914 -0.265 1.858", "Ge -0.082 -2.104 -1.277", "O -1.962 1.676 -1.274", "O 0.765 1.684 -1.189", "O -2.002 0.519 1.226", "O 0.762 0.689 1.222", "H 2.766 -0.882 0.824", "H 1.289 -1.220 2.789", "H 0.147 -2.296 0.232", "H -1.379 -1.313 -1.504", "H -0.194 -3.485 -1.949", "H -2.291 1.016 -1.904", "H -2.078 1.256 -0.386", "H -0.219 1.696 -1.327", "H 1.093 0.999 -1.793", "H -2.365 1.093 1.918", "H -1.026 0.549 1.354", "H 0.841 1.082 0.293", "H 1.106 -1.336 -1.882"], "intermediate 3": ["F 2.512 -0.484 -3.119", "Si 1.286 0.140 -2.125", "Ge 1.336 -1.507 -0.389", "O 0.315 1.643 1.668", "O -1.857 -0.014 2.262", "O -0.343 1.106 -0.961", "O -2.495 -0.457 -0.368", "H 0.188 0.078 -3.113", "H 1.906 1.455 -1.857", "H -0.019 -2.238 -0.266", "H 1.633 -0.870 0.987", "H 2.420 -2.580 -0.642", "H 0.343 2.544 2.026", "H -2.254 -1.366 -0.604", "H -1.067 0.561 2.146", "H 1.180 1.254 1.879", "H -1.536 -0.788 2.749", "H -2.321 -0.394 0.605", "H -1.147 0.537 -0.828", "H -0.080 1.380 -0.051"]}, "run_times": ["search by a learned potential (OrbMol-v2) plus a model of solvation, 2 runs (12 to 20 atoms): 287 to 885 s each on 16 vCPUs (AMD EPYC).", "convergence of saddles, with the descents to their ends, by B3LYP-D4 in C-PCM water, in PySCF, 7 runs (20 atoms): 224 to 574 s each on 8 vCPUs (AMD EPYC, Intel Xeon).", "relaxation of the lowest candidates by B3LYP-D4 in C-PCM water, in PySCF, 5 runs (20 atoms): 198 to 263 s each on 8 vCPUs (AMD EPYC, Intel Xeon).", "vibrations by B3LYP-D4 in C-PCM water, in PySCF, 8 runs (20 atoms): 255 to 420 s each on 16 vCPUs (AMD EPYC, Intel Xeon).", "def2-TZVPD single points in PySCF, in four functionals in SMD water, and in ωB97M-V also in C-PCM and a vacuum, 17 runs (3 to 20 atoms): 18 to 510 s each on 4 vCPUs (AMD EPYC, Intel Xeon).", "search by a learned potential (OrbMol-v2) plus a model of solvation, 4 runs (3 to 8 atoms): 10 to 99 s each on 4 vCPUs (AMD EPYC).", "relaxation of the lowest candidates by B3LYP-D4 in C-PCM water, in PySCF, 5 runs (3 to 12 atoms): 17 to 133 s each on 4 vCPUs (AMD EPYC, Intel Xeon).", "vibrations by B3LYP-D4 in C-PCM water, in PySCF, 5 runs (3 to 12 atoms): 7 to 235 s each on 4 vCPUs (AMD EPYC, Intel Xeon)."]}